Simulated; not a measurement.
{"formula": "Ba3Cu9Zn2", "space_group": "Immm", "property": "optical response and colour of a metal", "method": {"name": "r²SCAN", "program": "dft", "known_error": "In our tests on 21 metals, its reflectance near 633 nm missed the measured one by 4 percentage points in the median, but by 19 to 28 in copper, TiN and AuAl₂, and in an earlier test by 38 in VN."}, "notes": ["The spectrum is that of independent particles, without local fields or spin–orbit coupling. The free electrons' damping isn't calculated, but taken as 0.1 eV. The transitions between bands are smeared by 0.1 eV, and their lifetimes, which would smooth peaks and dips, are left out.", "A reflectance is a flat surface's at normal incidence, and the colour is that of its mirror reflection in daylight. They and ε are means over polarisations. The film is free-standing and has that mean ε, and the sunlight is AM1.5G. The sphere is far smaller than the wavelength, and a value for a range is a mean over photon energy.", "r²SCAN puts the filled d bands of Cu too high, so any transitions from them begin too low, in a true metal by some tenths of an eV.", "The lowest plasmon is taken as the first energy at which ε₁ rises through zero with an ε₂ under 2, or under 5 if that zero is sharp. The strongest peak of energy loss can lie far higher. Over 8 eV ε₁ often grazes zero, so the plasmon can be many eV wide, and another zero could have counted. Its energy hasn't been tested against measurement."], "structure": {"cell": {"a": 4.225, "b": 10.509, "c": 12.469}, "sites": [["Ba", "2a", 0, 0, 0], ["Ba", "4i", 0, 0, 0.2997], ["Cu", "2d", 0.5, 0, 0.5], ["Cu", "8l", 0, 0.2879, 0.1032], ["Cu", "8l", 0, 0.2847, 0.3033], ["Zn", "4h", 0, 0.2264, 0.5]], "relaxed_in": "r²SCAN", "starting_structure": "a calculated one from the Alexandria database"}, "values": {"unscreened_plasma_energy_of_free_electrons_eV": 3.61, "least_unscreened_plasma_energy_over_polarisations_eV": 2.34, "polarisation_of_plasmon_and_onset": "along a", "lowest_plasmon_eV": 9.31, "interband_onset_eV": null, "reflectance_percent": {"450 nm": 50, "550 nm": 57, "633 nm": 63, "650 nm": 65}, "permittivity_at_633_nm": {"ε1": -8.4, "ε2": 11}, "interband_ε2": {"0.5 eV": 75, "0.75 eV": 49, "1 eV": 37, "1.25 eV": 27, "1.5 eV": 21, "2 eV": 10, "3 eV": 7.9, "5 eV": 4.0}, "plasmonic_quality_−ε1/ε2_at_633_nm": 0.79, "colour_CIELAB": {"L*": 80, "a*": 2, "b*": 6, "C*": 6}, "sunlight_absorbed_by_an_opaque_piece_percent": 36, "daylight_through_a_10_nm_film_percent": 38, "width_of_hyperbolic_range_eV": 0.0, "absorption_of_a_small_sphere_in_water_um2_per_um3": {"400 to 700 nm": 26, "700 to 1350 nm": 5.0}, "mean_interband_ε2_from_800_to_2500_nm": 39}, "ground_state": {"method": "r²SCAN", "program": "dft", "energy_above_hull_meV_per_atom": 47, "magnetic_order": "none"}, "notes_on_the_results": {"notes": ["The free electrons' plasma energy is 3.61 eV (4.5 along a, 2.3 along b and 3.6 along c). The plasmon is given for light polarised along a, where the crystal conducts best. With the transitions between bands, the lowest plasmon lies at 9.31 eV, where that polarisation's ε₁ rises through zero and ε₂, with the free electrons' part, is 1.4. By axis, the lowest plasmons are: none under 8 eV along a, none under 8 eV (a zero at 2.49 eV is too damped) along b and 7.84 eV along c.", "For light polarised along a, the ε₂ of the transitions between bands is already over 1 at 0.3 eV, the lowest energy that is looked at, so no onset is given. A clear window, in which it stays under 1 just above the plasmon, is looked for only where the plasmon lies under 5 eV.", "At 633 nm, by axis, ε is −13 + 11i along a, −3.6 + 11i along b and −8.4 + 9.9i along c. Depending on the polarisation, it reflects 73% along a, 52% along b and 64% along c, a contrast of 21 points.", "The absorption of a small sphere of it in water has no strong, clear peak between 0.5 and 5 eV, but rises to 124 μm² per μm³ by 5 eV. The sphere's plasmon needs ε₁ near −3.5 and a small ε₂.", "From 2.49 eV to 3.20 eV, ε₁ is negative for one polarisation and positive for another, and that is the widest of several such stretches. But to count as hyperbolic it has to be larger in size than ε₂ in both, and no such range is 0.05 eV wide. Within that stretch it comes nearest at 2.80 eV, where ε is −5.9 + 7.1i along a, 1.0 + 9.2i along b and −3.6 + 7.8i along c."]}, "run_times": {"this_property": ["r²SCAN single point with independent-particle optics (14 atoms, 216 k-points, 108-point k-mesh for the optics, 209 bands, k·p interpolation between the k-points): 5.0 min on 4 vCPUs (Intel Xeon)."]}}